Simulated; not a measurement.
{"formula": "CdCoF6", "space_group": "R-3", "property": "refractive index and optical absorption", "method": {"name": "r²SCAN+U by independent particles, moved to HSE06's gap, without excitons, local fields, phonons or spin–orbit coupling", "program": "dft", "known_error": "We have no test on magnets, and in our tests on 54 other crystals with direct gaps over 1.2 eV, it missed the refractive index measured below the gap by 3% on average."}, "notes": ["In a magnet one shift for all transitions is crude, and those within an ion's own shell, which colour many such crystals, are missing.", "The onsets share the error of HSE06's gap. In our tests on 44 magnetic insulators of 3d metals, HSE06 missed the measured gap, mostly an edge of absorption, by 0.7 eV on average, and was usually too wide.", "The remaining notes are on the crystal's structure and ground state.", "In our tests on five chlorides and bromides, the gap in r²SCAN with a U was up to 1.5 eV too narrow. We have tested no fluoride, whose gap may be several eV too narrow.", "r²SCAN+U can choose the wrong magnetic order, or give one to a crystal that really has none."], "caution": "The crystal's structure or ground state is in some doubt; see the notes after the results.", "values": {"refractive_index_at_long_wavelengths": 1.76, "electronic_permittivity": 3.08, "refractive_index_at_589_nm": 1.81, "refractive_index_at_589_nm_by_polarisation": {"across c": 1.8, "along c": 1.82}, "birefringence_at_long_wavelengths": 0.011, "birefringence_at_589_nm": 0.015, "abbe_number": 19, "onset_of_direct_absorption_at_1_per_μm_eV": 3.79, "onset_above_band_gap_eV": 0.11, "onset_of_direct_absorption_at_10_per_μm_eV": 4.31, "direct_absorption_at_589_nm_per_μm": 0, "efficiency_of_an_ideal_solar_cell_0.5_μm_thick_by_direct_absorption_percent": 0.2}, "structure": {"cell": {"a": 5.021, "c": 13.726}, "sites": [["Cd", "3a", 0, 0, 0], ["Co", "3b", 0, 0, 0.5], ["F", "18f", 0.0145, 0.2982, 0.4253]], "relaxed_in": "r²SCAN+U (U = 2.3 eV on Co)", "starting_structure": "a calculated one, made by putting other elements into a structure from the Materials Project or the Crystallography Open Database and relaxing it with the learned potential PET-OMat"}, "ground_state": {"method": "r²SCAN+U", "program": "dft", "energy_above_hull_meV_per_atom": 0, "magnetic_order": "antiferromagnetic", "kind_of_order_is_decided_in_this_method": false}, "notes_on_the_results": {"notes": ["Every transition is moved up by 1.58 eV, which makes the least direct gap 3.76 eV, as in HSE06. The band gap in HSE06 is 3.69 eV, and without phonons nothing is absorbed between the two.", "The transition across r²SCAN+U's least direct gap is forbidden or nearly so: its Kane energy 2|p|²/m is under 0.01 eV. The first transition at that point whose mean Kane energy is 1 eV or more lies 2.88 eV higher.", "Some polarisation reaches 1 per μm at 3.78 eV, and at 4.10 eV all of them do, a spread of 0.32 eV. By axis, it is first reached at 3.78 eV across c and 4.09 eV along c. In between, the strongest absorption falls back to 0.66 per μm, at 3.90 eV.", "Up to 11 eV, the mean ε₂, smoothed by 0.1 eV, has 5 peaks, of which the lowest in energy and the most prominent are 3.4 at 4.9 eV, 3.6 at 5.4 eV, 4.4 at 6.8 eV and 4.1 at 7.6 eV.", "The remaining notes are on the crystal's structure and ground state.", "The magnetic order is undecided, since the lowest states are too close to rank with confidence.", "The gap depends on the order: in r²SCAN+U and on the same k-points, another state, with a net moment of 1.0 μB per formula unit, has a gap that is 0.08 eV narrower."]}, "run_times": {"this_property": ["HSE06 single point (16 atoms, 32 k-points, spin-polarised): 23 s on 16 vCPUs (AMD EPYC).", "r²SCAN+U single point with independent-particle optics (16 atoms, 256 k-points, 134 bands, k·p interpolation between the k-points, spin-polarised): 55 s on 16 vCPUs (AMD EPYC).", "r²SCAN+U single point with independent-particle optics (16 atoms, 256 k-points, 1 k-point for the optics, 33 empty bands, spin-polarised): 22 s on 16 vCPUs (AMD EPYC).", "Together these used 27 vCPU-minutes."]}}